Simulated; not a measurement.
{"formula": "BaZn2O3", "space_group": "Immm", "property": "point defect", "of": {"defect": "interstitial Ba"}, "method": {"name": "HSE06 supercell at one k-point, with the atoms held where r²SCAN left them after a search in PBEsol, and corrected for its size", "program": "VASP 6.6.1, with our DFT code for the band gap and the permittivities, and pydefect 0.10.1 for the correction", "known_error": "This sort of defect wasn't checked systematically, but donors' levels deeper than 0.1 eV were 0.3 eV from measured ones on average, and anion vacancies' 0.5 eV."}, "notes": ["Charges from +2 to 0 were calculated, in a supercell of 54 atoms whose images lie 9.9 Å apart. There, at one mean-value k-point, away from Γ, VASP relaxed seven defect structures with PBEsol, and then, with r²SCAN, the best at each charge that the defect held. A relaxation stops, often at its first step in the second functional, once it is predicted to gain under 4 meV more in the first or 8 meV in the second, and that gain is counted. One that runs out of steps may have up to 50 meV left. The size correction (after Kumagai and Oba) uses a static permittivity of 16 to 39 by axis.", "The remaining notes are on the crystal's structure and ground state.", "The gap of an oxide of Zn, Cd, In or tetravalent Sn in r²SCAN is often half the real one."], "caution": "Some of these results are doubtful; see the notes after them.", "structure": {"cell": {"a": 3.531, "b": 4.31, "c": 10.47}, "sites": [["Ba", "2a", 0, 0, 0], ["Zn", "4i", 0, 0, 0.3111], ["O", "2c", 0.5, 0.5, 0], ["O", "4j", 0.5, 0, 0.2146]], "relaxed_in": "r²SCAN", "starting_structure": "a calculated one from the Alexandria database"}, "values": {"host_band_gap_eV": 3.15, "stable_charges": null, "transition_levels": [{"charges": "+2/0", "above_valence_band_eV": null, "below_conduction_band_eV": null}]}, "ground_state": {"method": "r²SCAN", "program": "our DFT code", "energy_above_hull_meV_per_atom": 23, "magnetic_order": "none"}, "notes_on_the_results": {"notes": ["VASP then ran HSE06 on two of the defect's structures and on the perfect cell, with the atoms held. Those are the states that were stable in r²SCAN or might become so, and the hybrid hasn't tested any other charge. The valence-band top is the perfect cell's highest level, moved by r²SCAN's step from its k-point to the true top, and the gap of 3.2 eV is HSE06's by our DFT code.", "As the Fermi level rises through the gap, the defect's charge seems to go from +2 to 0. (+2/0) isn't settled: at a charge of +1, not every starting structure settled in the search for a distortion that traps its electron. Whatever that state's energy, the charges +2 and 0 cross 2.92 eV above the valence-band top and 0.23 eV below the conduction-band bottom. The charge of 0 may not be stable at all, since the state at a charge of +1 may lie lower. No negative state was found to be stable in the gap.", "Counting from the valence-band top, the study from r²SCAN's energies, in the same gap, has (+2/0) unsettled at 2.80 eV.", "At a charge of +2, it has 5 O at 2.42 to 2.69 Å and 2 Zn at 2.64 Å, and one Zn atom has moved 1.0 Å away from it. At a charge of 0, it has 5 O at 2.45 to 2.64 Å and 1 Zn at 2.93 Å, and one Zn atom has moved 2.9 Å away from it.", "No run was made at a negative charge, since the search stops where PBEsol shows no level of the defect's own for more electrons, so such a state isn't ruled out. Not every starting structure settled in the search for a distortion that traps an electron at a charge of +2, so a lower state at a charge of +1 may have been missed.", "Only its likeliest places were calculated, so a lower one may have been missed. At a charge of 0 it has pushed one Zn so far that it may have taken that atom's site, and left that atom as the interstitial. The two may then cost less apart. Only the nearest neighbours are listed, so longer bonds may be left out.", "HSE06 often makes so wide a gap too narrow, by a few tenths of an eV or, in the widest, by over 2 eV, so levels may lie further from one edge or both than is given, and one just inside the true gap may be missed."]}, "run_times": {"this_property": ["Our DFT code, r²SCAN single point (6 atoms, 128 k-points): 3 s on 4 vCPUs (AMD EPYC 9R14).", "Our DFT code, HSE06 single point (6 atoms, 128 k-points): 16 s on 16 vCPUs (AMD EPYC).", "Our DFT code, r²SCAN single point with band energies (6 atoms, 243 k-points, bands at 4 k-points): 7 s on 4 vCPUs (Intel Xeon).", "Our DFT code, r²SCAN DFPT Γ-point phonons, permittivity and Born charges with their ground state (6 atoms, 200 k-points, further k-points of its own for the field's response): 15 s on 16 vCPUs (AMD EPYC).", "pydefect, finite-size charge corrections, 10 runs: 2 to 4 s each on 4 vCPUs, summing to 24 s.", "Its runs, timed or not, include those on the perfect crystal, and the semilocal search for the defect's structures."]}}